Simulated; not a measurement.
{"material": "amorphous La₀.₈Ti₀.₂O₁.₆ on GaN", "family": "amorphous insulators on GaN and silicon carbide", "design": {"channel": "GaN", "host": "La", "guest": "Ti", "share": 0.2, "nitrogen": 0}, "what": "one cell of amorphous La₀.₈Ti₀.₂O₁.₆", "formula": "La28Ti7O56", "method": "Quenched from the melt with the learned potential PET-MAD, which also gave the vibrations, and relaxed with its cell in r²SCAN (our DFT code). The gap with vibrations is from one snapshot, so its difference from the gap at rest is noisy. A gap is at Γ. It passes over one filled level for every 20 anions, and up to as many empty ones that are spread over fewer than ten atoms. The optical permittivity is from r²SCAN in VASP.", "check_against_measurements": {"summary": "Barriers for holes were compared with 18 photoemission values from three groups, mostly of simple oxides on GaN. A change of insulator within one group's values was 0.63 eV off, against 1.03 eV for predicting no change, but among the metal oxides alone it was hardly better than predicting no change. Barriers for electrons failed the same check (1.6 eV off, no better than no change), and oxynitrides, the interface's own dipole and the other properties are unchecked.", "properties": {"barrier for holes": {"bar": "missed, with an error in a change of 0.63 eV, where 0.5 was allowed and predicting no change gives 1.03", "least_change_taken_as_resolved": "0.65 eV"}}, "failed": {"barrier for electrons": "an error in a change of 1.63 eV, against a bar of 0.50 and 1.60 for predicting no change"}}, "known_limit": "Against 12 measured cases on GaN and SiC, ten of this method's conduction edges were within about 0.8 eV, as often high as low. MgO's was about 3 eV too low, and that of an oxide of Al and Ti 1.5 eV too high. So a change in the barrier for electrons between insulators was no better than predicting none.", "caveats": ["By our own rule, a cell is partly crystallised if its cations' strongest Bragg peak is over half a perfect crystal's. Glassy ones have 0.15 to 0.4 of it, and some lie between.", "The hybrid's gaps of these glasses can miss those of real films by about 2 eV either way. Silica's is 9.9 eV against a measured 8.9 (Afanas'ev and Stesmans, 2000), and MgO's barriers on GaN are 2.3 eV for holes and 0.1 for electrons, against a measured 1.2 and 2.8 (Supardan and colleagues, 2019)."], "quench_ps": 14.1, "partly_crystallised": false, "density_g_cm3": 5.814, "optical_permittivity_zz": 4.254, "gap_ev": {"r2scan": 4.059, "hse06": 5.115, "dielectric_dependent_pbe0": 5.738, "dielectric_dependent_pbe0_with_vibrations": 5.519}, "cations": {"La": {"anions_around": 6.929, "median_bond_angstrom": 2.487}, "Ti": {"anions_around": 4.571, "median_bond_angstrom": 1.86}}, "largest_force_left_ev_angstrom": 0.049, "structure_from_learned_potential": {"lattice_angstrom": [[11.342, 0.0, 0.0], [0.0, 11.342, 0.0], [0.0, 0.0, 11.342]], "sites_fractional": [["La", 0.7425, 0.2759, 0.2591], ["O", 0.8194, 0.8175, 0.0901], ["Ti", 0.4485, 0.2945, 0.1412], ["La", 0.9532, 0.9814, 0.0752], ["O", 0.6575, 0.6432, 0.5573], ["La", 0.5993, 0.5216, 0.0029], ["La", 0.9425, 0.8131, 0.5526], ["La", 0.6135, 0.8792, 0.1196], ["O", 0.1542, 0.9116, 0.1705], ["La", 0.6916, 0.168, 0.9789], ["O", 0.4249, 0.7031, 0.3686], ["O", 0.9418, 0.558, 0.3213], ["La", 0.2638, 0.3024, 0.5288], ["Ti", 0.712, 0.0055, 0.3647], ["O", 0.7977, 0.5695, 0.0621], ["O", 0.9366, 0.3048, 0.3613], ["O", 0.4444, 0.2928, 0.6852], ["La", 0.9219, 0.4189, 0.009], ["O", 0.6976, 0.1917, 0.742], ["O", 0.4217, 0.4303, 0.8865], ["La", 0.7972, 0.6767, 0.2424], ["O", 0.3001, 0.6778, 0.9949], ["La", 0.8389, 0.4501, 0.4745], ["O", 0.1357, 0.178, 0.6247], ["O", 0.0613, 0.3641, 0.8725], ["Ti", 0.0898, 0.5092, 0.3119], ["Ti", 0.0867, 0.9221, 0.3265], ["O", 0.3705, 0.1151, 0.5254], ["La", 0.0852, 0.2257, 0.2077], ["La", 0.2589, 0.656, 0.5082], ["O", 0.0231, 0.8557, 0.9203], ["La", 0.1821, 0.7593, 0.8371], ["O", 0.6984, 0.482, 0.3278], ["La", 0.3073, 0.7683, 0.1942], ["O", 0.4156, 0.9419, 0.1447], ["O", 0.0585, 0.5996, 0.9065], ["Ti", 0.7658, 0.3433, 0.7449], ["La", 0.2938, 0.0509, 0.9993], ["O", 0.2653, 0.2159, 0.8532], ["La", 0.566, 0.1501, 0.5747], ["O", 0.6789, 0.4329, 0.6476], ["O", 0.8757, 0.2491, 0.1078], ["O", 0.3136, 0.1976, 0.1445], ["O", 0.4864, 0.2734, 0.2946], ["O", 0.6108, 0.6319, 0.8092], ["O", 0.6083, 0.3284, 0.1006], ["O", 0.8414, 0.5264, 0.7981], ["O", 0.9039, 0.3198, 0.6597], ["O", 0.3083, 0.9314, 0.8158], ["O", 0.8966, 0.6058, 0.5906], ["La", 0.0457, 0.1651, 0.8186], ["La", 0.5541, 0.8082, 0.4918], ["O", 0.7958, 0.9613, 0.501], ["La", 0.7754, 0.9847, 0.7506], ["O", 0.7111, 0.0604, 0.2031], ["O", 0.5571, 0.0107, 0.4069], ["O", 0.9838, 0.8034, 0.3429], ["O", 0.1906, 0.6298, 0.3014], ["O", 0.7994, 0.7722, 0.7318], ["O", 0.7317, 0.1696, 0.4338], ["O", 0.5714, 0.9538, 0.6592], ["La", 0.9524, 0.1403, 0.5009], ["O", 0.0647, 0.9714, 0.4856], ["O", 0.6291, 0.9467, 0.9229], ["O", 0.2442, 0.5456, 0.7169], ["O", 0.1031, 0.4335, 0.1612], ["O", 0.7428, 0.3545, 0.9064], ["O", 0.1347, 0.7799, 0.6321], ["O", 0.4754, 0.1884, 0.9634], ["O", 0.394, 0.4816, 0.4955], ["O", 0.9889, 0.0505, 0.2823], ["La", 0.4984, 0.5176, 0.3207], ["La", 0.3649, 0.0735, 0.3188], ["O", 0.5768, 0.667, 0.1458], ["O", 0.6912, 0.8426, 0.3207], ["O", 0.4003, 0.4468, 0.1362], ["La", 0.2278, 0.9858, 0.6018], ["La", 0.4949, 0.8392, 0.8033], ["La", 0.2341, 0.4879, 0.9827], ["Ti", 0.7451, 0.621, 0.6937], ["La", 0.0425, 0.4936, 0.7139], ["O", 0.1025, 0.1155, 0.0179], ["O", 0.2007, 0.197, 0.3689], ["O", 0.8642, 0.0818, 0.9121], ["O", 0.4171, 0.7318, 0.6372], ["La", 0.8807, 0.7122, 0.9245], ["O", 0.1246, 0.4685, 0.4679], ["O", 0.256, 0.8996, 0.3871], ["Ti", 0.4076, 0.2747, 0.8417], ["La", 0.4654, 0.5207, 0.6858], ["O", 0.9555, 0.0226, 0.6851]]}, "structure_after_r2scan": {"lattice_angstrom": [[11.197, -0.188, -0.055], [-0.188, 11.85, 0.058], [-0.055, 0.058, 11.024]], "sites_fractional": [["La", 0.7361, 0.2627, 0.2627], ["O", 0.82, 0.8094, 0.1099], ["Ti", 0.436, 0.3114, 0.1863], ["La", 0.9354, 0.9763, 0.0627], ["O", 0.6125, 0.6285, 0.5385], ["La", 0.5834, 0.5177, 0.0325], ["La", 0.9595, 0.8171, 0.5517], ["La", 0.6248, 0.8783, 0.1363], ["O", 0.1262, 0.872, 0.1222], ["La", 0.6935, 0.2021, 0.9547], ["O", 0.426, 0.7191, 0.3912], ["O", 0.9577, 0.5347, 0.2646], ["La", 0.2728, 0.309, 0.5139], ["Ti", 0.7184, 0.0042, 0.379], ["O", 0.781, 0.5788, 0.07], ["O", 0.9421, 0.2792, 0.3461], ["O", 0.4422, 0.3026, 0.6733], ["La", 0.9288, 0.4525, 0.0398], ["O", 0.7137, 0.226, 0.7384], ["O", 0.4238, 0.4015, 0.9032], ["La", 0.8143, 0.6794, 0.2627], ["O", 0.311, 0.691, 0.9812], ["La", 0.8844, 0.4274, 0.4578], ["O", 0.1259, 0.2081, 0.6148], ["O", 0.0722, 0.3822, 0.896], ["Ti", 0.1127, 0.5125, 0.2956], ["Ti", 0.0976, 0.9013, 0.2961], ["O", 0.3615, 0.1097, 0.5393], ["La", 0.0862, 0.225, 0.1876], ["La", 0.2641, 0.6614, 0.5186], ["O", 0.9395, 0.8573, 0.8831], ["La", 0.1322, 0.7823, 0.8944], ["O", 0.7164, 0.4591, 0.3277], ["La", 0.3371, 0.7594, 0.1899], ["O", 0.4248, 0.9372, 0.118], ["O", 0.0522, 0.605, 0.9277], ["Ti", 0.7719, 0.3766, 0.7396], ["La", 0.2982, 0.0517, 0.9945], ["O", 0.2563, 0.1863, 0.8268], ["La", 0.5681, 0.1449, 0.59], ["O", 0.688, 0.4461, 0.6218], ["O", 0.8687, 0.2689, 0.0973], ["O", 0.3251, 0.2009, 0.1419], ["O", 0.4686, 0.2799, 0.3424], ["O", 0.5753, 0.6299, 0.8563], ["O", 0.5813, 0.305, 0.1125], ["O", 0.8356, 0.5556, 0.7646], ["O", 0.9192, 0.3547, 0.6717], ["O", 0.2849, 0.9224, 0.8315], ["O", 0.8707, 0.6224, 0.5162], ["La", 0.0328, 0.2016, 0.8199], ["La", 0.5613, 0.8191, 0.5227], ["O", 0.8231, 0.97, 0.5108], ["La", 0.7928, 0.9711, 0.7512], ["O", 0.7333, 0.0495, 0.2158], ["O", 0.5561, 0.0073, 0.4124], ["O", 0.9918, 0.7887, 0.3423], ["O", 0.2026, 0.6377, 0.298], ["O", 0.7653, 0.7664, 0.6767], ["O", 0.7356, 0.1599, 0.4432], ["O", 0.5811, 0.9654, 0.6777], ["La", 0.9829, 0.1205, 0.4788], ["O", 0.1019, 0.9519, 0.4779], ["O", 0.6576, 0.872, 0.9211], ["O", 0.2578, 0.52, 0.7439], ["O", 0.1387, 0.4255, 0.1595], ["O", 0.7423, 0.3884, 0.9063], ["O", 0.1042, 0.7226, 0.6685], ["O", 0.4872, 0.1552, 0.8935], ["O", 0.3781, 0.4981, 0.5038], ["O", 0.0154, 0.0329, 0.2642], ["La", 0.5231, 0.5422, 0.3598], ["La", 0.3611, 0.07, 0.3316], ["O", 0.5632, 0.679, 0.1688], ["O", 0.7014, 0.8436, 0.3465], ["O", 0.4101, 0.462, 0.1688], ["La", 0.2132, 0.0215, 0.6537], ["La", 0.4705, 0.8117, 0.8392], ["La", 0.2462, 0.4975, 0.9709], ["Ti", 0.7537, 0.6169, 0.6286], ["La", 0.0515, 0.5228, 0.7274], ["O", 0.0972, 0.1094, 0.0095], ["O", 0.1957, 0.1939, 0.3618], ["O", 0.8497, 0.0903, 0.9072], ["O", 0.4142, 0.7304, 0.6575], ["La", 0.7949, 0.7159, 0.9121], ["O", 0.1128, 0.4693, 0.4586], ["O", 0.2626, 0.8962, 0.3258], ["Ti", 0.3992, 0.2636, 0.8268], ["La", 0.4683, 0.5194, 0.7021], ["O", 0.996, 0.0269, 0.6916]]}, "run_times": ["r²SCAN and HSE06 on the channel's crystal in our DFT code (4 atoms): 11 s on 16 vCPUs (Intel Xeon).", "melt, quench and vibrations of the glass with PET-MAD, 6 runs (91 atoms): 893 to 1,368 s each on 4 vCPUs (AMD EPYC, Intel Xeon).", "r²SCAN relaxation of the glass in our DFT code, 6 runs (91 atoms): 183 to 804 s each on 16 vCPUs (AMD EPYC, Intel Xeon).", "levels of the glass in our DFT code, once with HSE06 and twice with dielectric-dependent PBE0, 6 runs (91 atoms): 216 to 385 s each on 16 vCPUs (AMD EPYC).", "melt and quench of the insulator on the channel with PET-MAD, 10 runs (281 atoms): 567 to 2,138 s each on 16 vCPUs (AMD EPYC, Intel Xeon).", "r²SCAN relaxation of the stack in our DFT code, 10 runs (371 atoms): 647 to 1,999 s each on 16 vCPUs (AMD EPYC, Intel Xeon)."]}